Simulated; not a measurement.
{"fragment": "TiCl4", "formula": "TiCl4", "covered_by": "Cl*, 14 in the cell, or 10.0 a nm²", "face": "Al₃Ti(110)", "about": "Part of a network of reactions for the thermal atomic layer deposition of Al3Ti on itself. The slab was cut from the crystal at rev-vdW-DF2's lattice (a = 3.833, c = 8.610 Å), and is 8.1 Å thick, with its lowest 57% of atoms held and Al outermost. In rev-vdW-DF2 it had the lowest surface energy of 23 endings of 9 low-index faces that aren't polar, each in its smallest cell, at chemical potentials midway between those of the film's equilibria with its two neighbouring solids. In rev-vdW-DF2's tests of this slab with Cl, CO and an adatom, a finer k-mesh than the energies' moved an energy of adsorption by up to 0.03 eV (1.9%), a wider cell (where the site was the same) by 0.007 eV (0.5%), and more held layers by 0.07 eV (4.5%), where the percentages are of those energies' mean size.", "method": "Plane-wave PAW DFT in our DFT code. rev-vdW-DF2 made the structures and vibrations, from starts that learned potentials proposed, and r²SCAN+rVV10, optB88-vdW and RPBE are single points on those structures. optB88-vdW is close kin to rev-vdW-DF2, so their agreement shows little. RPBE has no dispersion, so it binds large fragments too weakly, to the slab and to each other. A star marks what is adsorbed. Energies are electronic, with no zero-point energy unless they say so. PET-MAD ran with D3 dispersion. The slab is Al66Ti18, with its lowest 48 atoms held, in a cell of 1.40 nm² by 30 Å, with a dipole correction. Its k-mesh is 2×2 shifted for structures and 3×3 shifted for energies, which are extrapolated from a Gaussian smearing of 0.2 eV. Each energy had a search for lower electronic states. rev-vdW-DF2's also tested for a magnet, and the other methods have spin only where it found one. In a bond or a structure the slab's atoms are marked (s) and the layer's (l), and z is from the slab's highest atom under the layer alone. Atoms count as bonded within 1.22 times the sum of their covalent radii plus 0.1 Å, and hollows of different stacking aren't told apart. Wavenumbers are with the slab held still, so by the reduced mass the stretch of a bond to one of its atoms is too low, by up to about half where that atom is much the lighter. The layer is held still too, so the stretch of a heavy atom's bond to one of its light atoms can be several times too low. The layer's copies are spectators, and whatever the equation names is added to them. Every structure has that same count, which stay whole on the slab but are arranged anew, and its energy is taken against the layer alone, as its own search arranged it, which needn't be the lowest way. What is added can squeeze the spectators into the rest of a small cell, which can cost more than on a wide face at this coverage. Only a metal atom that is added, bare or in a complex, may bond to spectators, and not if one of its ligands is their like. Any other bond to one counts as another species, and so as another step. Whether such a layer would form, or last at a process's temperature, isn't tested here.", "the_layer_alone_in_rev-vdW-DF2": {"copies_by_their_bonds": {"Cl to 2 Al": 10, "Cl to 2 Al and 1 Ti": 4}, "it_rebuilds_the_face": "It moves atoms of the slab by up to about 1.5 Å."}, "known_errors": ["Against 9 binding energies of H, O and small molecules on Ru, Rh and Ir, derived from measurements, the mean absolute error was 0.33 eV (29% of the mean size) in rev-vdW-DF2, 0.49 (43%) in r²SCAN+rVV10, 0.33 (29%) in optB88-vdW and 0.29 (25%) in RPBE. In rev-vdW-DF2, all of them were too strong. RPBE's error is mostly that of NH₃ and two alkanes, which it binds too weakly or not at all. In rev-vdW-DF2, 7 differences between them of over 0.2 eV (0.61 on average) were 25% off, and 100% had the right sign. So rev-vdW-DF2 missed our pass mark (0.2 eV and 25%, with differences under 50% off and 85% right in sign). Trends between faces are barely tested. No measured case had a halogen, a precursor or a large ligand, or was on Mo or a compound.", "In all 26 whole reactions that were checked against tabulated enthalpies (of metal halides, carbonyls and RuO₄), all four methods put the way from the gaseous precursor to the film too far uphill, by a mean 1.6 to 1.9 eV a molecule (47% to 57% of the mean size). Their spread doesn't show this error, and how it's shared among the steps is unknown.", "That check is of clean faces. Among spectators only two values were checked, water's binding among O on Ru and CO's barrier to burning among O on Rh (with 0.44 of a layer, against the measured 0.5), and the mean absolute error was 0.18 eV (20% of the mean size) in rev-vdW-DF2, 0.33 (37%) in r²SCAN+rVV10, 0.18 (21%) in optB88-vdW and 0.27 (30%) in RPBE. These are too few for a pass.", "A lower arrangement may exist. A fragment that is no step's reactant has seldom had such a start.", "Of 161 random states and tops on covered faces, a search twice as long from another seed found one lower by over 0.1 eV for 29 (18%), by 1.12 eV at most, and only a higher one for 25. It found one for 1 of the 2 that had none.", "In 14 random cases with no spin in the narrower cells, VASP's r²SCAN+rVV10 gave the saddles' heights over their two ends within 0.008 eV of this program's on average (1.0% of their mean size), and 0.04 eV at worst."], "search": "The learned potential PET-MAD relaxed 112 starts, and then 64 changes to the lowest. The starts brought the free molecule down onto the layer or into a hole in it, or took its poses from the clean face, so a lower form may lie behind a barrier. Some were set aside, as one of the slab's atoms left its site (53 starts); it bonded to a spectator (3 starts); a spectator rose out of contact with the slab (2 starts). Another learned potential relaxed the lowest again. DFT relaxed 5 of the proposed structures.", "reaction": "TiCl4(g) → TiCl4*", "its_energy_eV": {"covered": {"rev-vdW-DF2": -0.39, "r²SCAN+rVV10": -0.41, "optB88-vdW": -0.55, "RPBE": 0.23, "range": "0.78 eV, 197% of their mean size (0.16 eV without RPBE)", "signs": "differ, but only by RPBE's"}, "clean": {"rev-vdW-DF2": -2.34, "r²SCAN+rVV10": -2.47, "optB88-vdW": -2.37, "RPBE": -1.07}}, "rise_from_the_clean_face_eV": {"rev-vdW-DF2": 1.95, "r²SCAN+rVV10": 2.06, "optB88-vdW": 1.82, "RPBE": 1.3, "range": "0.76 eV, 43% of their mean size (0.24 eV without RPBE)", "signs": "agree"}, "in_rev-vdW-DF2": {"bonded": "it lies clear of the slab", "bonded_on_the_clean_face": "Ti to 4 Al and 1 Ti; Cl to 1 Al (×4)", "bonds_to_the_slab_Å": "none, and the nearest contact is 4.67 Å", "own_bonds_Å": {"Ti1–Cl2": 2.19, "Ti1–Cl3": 2.18, "Ti1–Cl4": 2.19, "Ti1–Cl5": 2.18}, "bader_charge_e": -0.01, "bader_charges_e": {"Ti1": 1.92, "Cl2": -0.48, "Cl3": -0.48, "Cl4": -0.48, "Cl5": -0.47}, "work_function_eV": {"the_layer_alone": 5.12, "with_it": 5.19}, "wavenumbers_cm-1": "9 16 25 31 43 45 112 112 125 130 132 364 480 481 484", "to_the_nearest_spectators_Å": ["Ti1–Cl(l) 3.69", "Cl2–Cl(l) 3.74", "Cl2–Cl(l) 3.76"], "structure_Å": "Ti1 0.00 0.00 4.53; Cl2 0.01 -1.86 3.38; Cl3 1.79 1.18 4.10; Cl4 -1.80 1.16 4.10; Cl5 0.01 -0.51 6.65; Cl(l) -0.03 0.98 0.97; Cl(l) -2.73 -0.85 1.05; Cl(l) 2.72 -0.80 1.01"}, "notes": ["TiCl4* is bound differently on the clean face (Ti to 4 Al and 1 Ti; Cl to 1 Al (×4)), so the two faces' values are of unlike states."], "doubts": ["Some of these results are doubtful; see the notes after them."], "notes_on_the_results": {"doubts": ["TiCl4*, with the layer, moves an atom of the slab by about 1.53 Å, so it doesn't simply lie on the face as that was cut.", "In rev-vdW-DF2 1 of 5 starts of TiCl4* didn't stay as they were. The lowest of those moved an atom of the surface by 2.7 Å, 0.03 eV below the given state, which may be short-lived."]}, "run_times": ["a search for a fragment's layers with the learned potential PET-MAD (108 atoms): 3,457 s on 16 vCPUs (AMD EPYC).", "anneals by molecular dynamics, and relaxations with a learned potential, and not DFT (98 atoms): 117 s on one shared H100.", "relaxations with a learned potential, and not DFT, 2 runs (98 to 103 atoms): 2 s each on one shared H100.", "rev-vdW-DF2 relaxation of a slab in our DFT code, 7 runs (98 to 103 atoms): 88 to 672 s each on 16 vCPUs (AMD EPYC, Intel Xeon).", "rev-vdW-DF2 single point on a slab in our DFT code, with a search for lower electronic states, 4 runs (98 to 103 atoms): 26 to 340 s each on 16 vCPUs (AMD EPYC, Intel Xeon).", "a search for a fragment's poses with the learned potential PET-MAD (89 atoms): 658 s on 16 vCPUs (AMD EPYC).", "a search for a fragment's poses among spectators with the learned potential PET-MAD (103 atoms): 949 s on 16 vCPUs (AMD EPYC).", "r²SCAN+rVV10 single point on a slab in our DFT code, with a search for lower electronic states, 2 runs (98 to 103 atoms): 218 to 276 s each on 16 vCPUs (Intel Xeon).", "optB88-vdW single point on a slab in our DFT code, with a search for lower electronic states, 2 runs (98 to 103 atoms): 41 to 107 s each on 16 vCPUs (AMD EPYC, Intel Xeon).", "RPBE single point on a slab in our DFT code, with a search for lower electronic states, 2 runs (98 to 103 atoms): 44 to 80 s each on 16 vCPUs (AMD EPYC, Intel Xeon).", "rev-vdW-DF2 force constants of an adsorbate by finite differences in our DFT code (103 atoms): 376 s on 16 vCPUs (AMD EPYC)."]}